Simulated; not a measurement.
{"formula": "KAuAsS3", "space_group": "C2/m", "property": "spin–orbit splittings at the band edges", "method": {"name": "r²SCAN with spin–orbit coupling", "program": "dft", "known_error": "In our tests on 11 semiconductors with no atom heavier than tellurium, r²SCAN's split-off energies were typically 5% under the measured ones (in Carrier and Wei, arXiv:cond-mat/0403409), while its gaps are usually too narrow, and its spin splittings have had only one test against measurement (Sakano et al., arXiv:1205.3005)."}, "notes": ["The bands, and so the gap, were made self-consistent with spin–orbit coupling, with no atom moved.", "The crystal has an inversion, which with time reversal keeps every level twofold, so no band's spins are split.", "Coordinates of k are in the reciprocal axes of the conventional cell.", "The remaining notes are on the crystal's structure and ground state.", "The gap in r²SCAN+rVV10 is typically 20 to 30% too narrow, by our tests."], "structure": {"cell": {"a": 12.03, "b": 6.995, "c": 8.074, "beta": 116.7}, "sites": [["K", "4i", 0.2028, 0, 0.7337], ["Au", "4g", 0, 0.2291, 0], ["As", "4i", 0.4721, 0, 0.3333], ["S", "4i", 0.2774, 0, 0.1757], ["S", "8j", 0.0699, 0.2412, 0.3158]], "relaxed_in": "r²SCAN+rVV10", "starting_structure": "a calculated one from the Alexandria database"}, "values": {"r²SCAN_gap_without_the_coupling_eV": 1.24, "r²SCAN_gap_with_the_coupling_eV": 1.18, "valence_top_at": "zone-boundary point k = (1, 0, −0.5)", "conduction_bottom_at": "near k = (0.33, 0, −0.5)", "valence_spin_splitting_meV": 0, "valence_spin_splitting_coefficient_α_eV_Å": 0, "conduction_spin_splitting_meV": 0, "conduction_spin_splitting_coefficient_α_eV_Å": 0}, "ground_state": {"method": "r²SCAN+rVV10", "program": "dft", "energy_above_hull_meV_per_atom": 31, "magnetic_order": "none"}, "notes_on_the_results": {"notes": ["Without the coupling, neither edge is a threefold level that lies clear of the other bands, so no split-off energy is given."]}, "run_times": {"this_property": ["r²SCAN single point, 2 runs (12 atoms): 9 s (30 k-points) and 20 s (135 k-points) on 4 vCPUs (Intel Xeon).", "r²SCAN single point with band energies (12 atoms, 30 k-points, bands at 70 k-points): 19 s on 16 vCPUs (Intel Xeon).", "r²SCAN single point with band energies, 2 runs (12 atoms, 30 k-points): 11 s (bands at 10 k-points) and 25 s (bands at 34 k-points) on 4 vCPUs (Intel Xeon).", "r²SCAN+SOC single point with band energies (12 atoms, 30 k-points, with a search for the band edges over many further k-points): 15 s on 16 vCPUs (Intel Xeon).", "Together these used 13 vCPU-minutes."]}}